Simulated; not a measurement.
{"formula": "SrTeO4", "space_group": "Pbcn", "property": "point defect", "of": {"defect": "interstitial Sr"}, "method": {"name": "r²SCAN supercell at one k-point, searched from several starting structures in PBEsol, relaxed in VASP, given its energies by single points in our DFT code, corrected for its size, and set against HSE06's band edges", "program": "VASP 6.6.1 for the supercells' structures, with our DFT code for their energies, our DFT code for the band edges and the permittivity, and pydefect 0.10.1 for the correction", "known_error": "This sort of defect wasn't checked systematically, but donors' levels deeper than 0.1 eV were 0.4 eV from measured ones on average, and anion vacancies' 0.6 eV; formation energies were 0.5 eV off for Schottky and Frenkel pairs, nearly all in halides, and a like calculation of neutral oxygen vacancies was 0.8 eV off. All those tests but the oxygen vacancies' had VASP's energies for the supercells, and not our DFT code's. The cells weren't relaxed again in our DFT code, which would usually change the energies only slightly. A capture's relaxation and emission peak are more sensitive to that."}, "notes": ["Charges from +2 to 0 were calculated, in a supercell of 96 atoms whose images lie 11.2 Å apart. There, at one mean-value k-point, away from Γ, VASP relaxed seven defect structures with PBEsol, and then, with r²SCAN, the best at each charge that the defect held. A relaxation stops, often at its first step in the second functional, once it is predicted to gain under 4 meV more in the first or 8 meV in the second, and that gain is counted. One that runs out of steps may have up to 50 meV left. The size correction (after Kumagai and Oba) uses a static permittivity of 7.2 to 12.7 by axis.", "Only its likeliest places were calculated, so a lower one may have been missed. Only the nearest neighbours are listed, so longer bonds may be left out. HSE06 often makes so wide a gap too narrow, by a few tenths of an eV or, in the widest, by over 2 eV, so levels may lie further from one edge or both than is given, and one just inside the true gap may be missed. The edges' error also passes into the formation energies of charged states, and of those with a shallow or localised carrier.", "The remaining notes are on the crystal's structure and ground state.", "The gap in r²SCAN is typically 20 to 30% too narrow, by our tests."], "caution": "Some of these results are doubtful; see the notes after them.", "values": {"host_band_gap_eV": 4.32, "stable_charges": [2, 0], "further_charges_may_be_stable": true, "transition_levels": [{"charges": "+2/0", "above_valence_band_eV": 3.2, "below_conduction_band_eV": 1.12}], "formation_energy_with_fermi_level_at_valence_band_top_eV": {"+2": -2.83, "+1": 0.56, "0": 3.57}, "formation_energy_with_fermi_level_in_mid_gap_eV": 1.49, "growth_for_these_energies": {"favours_the_defect": "most", "chemical_potentials_from_elements_at_0_K_eV": {"Sr": -5.69}, "in_equilibrium_with": ["solid Sr₃TeO₆ from the Materials Project", "solid Sr₃Te₄O₁₁ from the Materials Project"]}, "opposite_growth": {"chemical_potentials_from_elements_at_0_K_eV": {"Sr": -6.25}, "in_equilibrium_with": ["O₂ gas at 1000 K and 1 bar", "solid SrTe₃O₈ from the Materials Project"], "adds_to_formation_energy_eV": 0.56}, "capture_of_a_carrier": {"charge_before": 0, "captures": "hole", "zero_phonon_line_eV": 3.02, "relaxation_energy_eV": 1.17, "mean_phonon_energy_meV": 55, "huang_rhys_factor": 21.4, "classical_barrier_to_nonradiative_capture_eV": 0.73, "emission_peak_if_radiative_eV": 1.85, "emission_width_at_300_K_eV": 0.67}}, "structure": {"cell": {"a": 5.6, "b": 13.15, "c": 5.03}, "sites": [["Sr", "4c", 0, 0.1664, 0.25], ["Te", "4c", 0, 0.4302, 0.25], ["O", "8d", 0.1874, 0.4577, 0.5724], ["O", "8d", 0.2143, 0.3333, 0.1314]], "relaxed_in": "r²SCAN", "starting_structure": "a measured one from the Crystallography Open Database"}, "ground_state": {"method": "r²SCAN", "program": "our DFT code", "energy_above_hull_meV_per_atom": 0, "magnetic_order": "none"}, "notes_on_the_results": {"notes": ["Aligned by the mean electrostatic potential, HSE06's valence-band top lies 0.85 eV below r²SCAN's, and its conduction-band bottom 0.35 eV above r²SCAN's, whose gap is 3.12 eV with the supercell's settings. These values leave out spin–orbit coupling, which hardly changes the ground state's gap. Unless it is said below, a deep level stays put while those edges move, so its depth changes by that edge's shift.", "The formation energies and levels are from single points in our DFT code with r²SCAN, at the same k-point, on the structures that VASP relaxed: the perfect cell's and the defect's at charges of +2, +1 and 0. The elements' energies are our DFT code's too, as the chemical potentials are. The structures, the spins, the orbitals that decide which states count and the relaxation that follows a capture are VASP's. So are r²SCAN's own gap and band edges above, and the energy by which the perfect crystal traps a carrier, which therefore compares only roughly with the energies here.", "The level (+2/0) takes more than one electron at once (negative U), and there the charge +1 lies 0.18 eV higher.", "At a charge of +2, it has 6 O at 2.32 to 2.70 Å. At a charge of 0, it has 6 O at 2.36 to 2.51 Å.", "From its element at 0 K, whatever else that would form, it costs 5.69 eV less.", "At a charge of 0 the defect can capture a hole from the valence-band top, which frees 3.02 eV. The atoms then move, by 2.8 amu^½ Å in mass-weighted distance, and give 1.17 eV to phonons, so the emission peaks at 1.85 eV. Of that relaxation, 0.32 eV is the correction for the cell's size, mostly for the ions' polarisation beyond it. The motion and its forces are only those within the cell. By the forces that set off that motion, the phonons' mean energy is 55 meV, and so the Huang–Rhys factor is 21. That makes the band 0.59 eV wide at half its height in the cold, and 0.67 eV at 300 K. The two states' parabolas cross 0.73 eV up, which is the classical barrier to capture without light. Any error in HSE06's gap passes into these energies. This capture is at the level (+1/0), 3.02 eV above the valence-band top and 1.30 eV below the conduction-band bottom. That isn't among the levels above, since the state at a charge of +1 misses being stable by 0.18 eV where it comes nearest. In that state, with one unpaired electron and 75% of the atoms' spin on one Te and four O, it has 6 O at 2.34 to 2.59 Å. Stiff modes rule the phonons' mean energy, so the Huang–Rhys factor is a lower bound. The hole is taken from its band's edge, though by this method it first traps itself in this crystal, by 1.05 eV, which would lower the zero-phonon line by as much. In our tests in GaN, this method's emission peaks were 0.15 to 0.9 eV too low.", "No run was made at a negative charge, since the search stops where PBEsol shows no level of the defect's own for more electrons, so such a state isn't ruled out.", "O₂ is taken as no richer than at 1000 K and 1 bar, and all else is at 0 K. With the Fermi level less than 1.42 eV above the valence-band top its energy is below zero, so it would form until it had pushed the Fermi level back."]}, "run_times": {"this_property": ["Our DFT code, r²SCAN single point, 5 runs: from 13 s (24 atoms, 24 k-points) to 1.7 min (97 atoms, 1 k-point, spin-polarised, charged cell) on 4 vCPUs (Intel Xeon), summing to 3.9 min.", "Our DFT code, HSE06 single point with band energies (24 atoms, 18 k-points, bands at 1 k-point): 83 s on 16 vCPUs (AMD EPYC).", "Our DFT code, r²SCAN single point with band energies (24 atoms, 64 k-points, bands at 4 k-points): 21 s on 4 vCPUs (AMD EPYC).", "Our DFT code, r²SCAN DFPT Γ-point phonons, permittivity and Born charges with their ground state (24 atoms, 24 k-points, further k-points of its own for the field's response): 5.6 min on 4 vCPUs (Intel Xeon Platinum 8259CL).", "pydefect, finite-size charge corrections, 9 runs: 2 to 5 s each on 4 vCPUs (AMD EPYC), summing to 27 s.", "Its runs, timed or not, include those on the perfect crystal, and any on an element, but not those behind its hull of competing phases."]}}